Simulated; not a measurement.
{"formula": "Sr2HfS4", "space_group": "Pbam", "property": "large polarons", "method": {"name": "r²SCAN+rVV10, by Fröhlich's model and Feynman's solution of it, from the band masses, the Born charges and the vibrations at Γ, with the response to a field in r²SCAN", "program": "dft", "known_error": "In our tests on six simple semiconductors and halides, the electrons' coupling lay within 20% of the value that follows from measurements in five (listed by Devreese, arXiv:cond-mat/0004497) and was half of it in CuCl (whose measured phonon we took from memory), and holes, edges of d or f bands and compounds of Pb, Bi or Po weren't tested."}, "notes": ["Spin–orbit coupling is left out. Where an edge is made of the levels of Hf, other than s levels, it can change that carrier's mass severalfold, and the other values change with the mass.", "Masses are in electron masses, at the polar phonons' energy from each band edge, and α is the Fröhlich coupling. The model leaves out short-range forces, which can trap a carrier whatever its α.", "The remaining notes are on the crystal's structure and ground state.", "The gap in r²SCAN+rVV10 is typically 20 to 30% too narrow, by our tests."], "structure": {"cell": {"a": 7.314, "b": 11.854, "c": 3.977}, "sites": [["Sr", "4g", 0.089, 0.3194, 0], ["Hf", "2b", 0, 0, 0.5], ["S", "4g", 0.2208, 0.0505, 0], ["S", "4h", 0.1231, 0.8033, 0.5]], "relaxed_in": "r²SCAN+rVV10", "starting_structure": "a calculated one from the Alexandria database"}, "values": {"electron_frohlich_coupling": 2.97, "electron_polaron_binding_meV": 81, "electron_polaron_mass_m_e": 1.4, "hole_frohlich_coupling": 2.99, "hole_polaron_binding_meV": 80, "hole_polaron_mass_m_e": 1.4, "mean_longitudinal_polar_phonon_meV": 26}, "ground_state": {"method": "r²SCAN+rVV10", "program": "dft", "energy_above_hull_meV_per_atom": 30, "magnetic_order": "none"}, "notes_on_the_results": {"notes": ["ε∞ is 5.44 and ε₀ is 39.7, and 1/ε∞ − 1/ε₀, as a mean over directions, is 0.146. The longitudinal polar modes that screen most lie between 7 and 42 meV. One mean stands for them only roughly.", "Electrons, at Γ: the conductivity mass is 0.59, and α uses ⟨√m⟩² = 0.75. Summed over the polar modes, α is 2.97, and with a mean phonon of 26 meV the length √(ħ/2mω) is 14.0 Å. The polaron is bound by 80.7 meV, and its mass is 1.4. With the band's anisotropy, the coupling adds to the polaron's mass, to first order, as α = 4.19 would in a round band. By direction and band, the masses run from about 0.26 to 2.1 or more, so one mass stands for them only roughly.", "Holes, at Γ: the conductivity mass is 0.70, and α uses ⟨√m⟩² = 0.70. Summed over the polar modes, α is 2.99, and with a mean phonon of 26 meV the length √(ħ/2mω) is 14.5 Å. The polaron is bound by 80.0 meV, and its mass is 1.4. By direction and band, the masses run from about 0.39 to 1.4 or more, so one mass stands for them only roughly.", "Each band within 0.12 eV of an edge is calculated out to 0.4 Å⁻¹ from it, and interpolated smoothly between the calculated directions. The conductivity mass is from the carriers' mean squared speed in those bands, by Boltzmann's weights. Their kT is set to two fifths of the phonons' energy, so that a parabolic band's current would be carried at that energy.", "For the coupling and the range of masses, a band is taken as a parabola in each direction, which understates α and the polaron's mass where it flattens further out. Where it doesn't reach the phonons' energy, the parabola is fitted where it comes nearest to that, and is rough. In the coupling, a split-off band counts by its Boltzmann factor at 300 K, or is left out if it's over 0.04 eV away and flat in some direction. A polaron's mass is the conductivity mass times the factor that Feynman's whole solution gives for the ellipsoid that best fits its band."]}, "run_times": {"this_property": ["r²SCAN+rVV10 finite-difference Γ-point phonons with their ground state (14 atoms, 48 k-points): 2.4 min on 16 vCPUs (Intel Xeon).", "r²SCAN DFPT permittivity and Born charges with their ground state (14 atoms, 48 k-points, further k-points of its own for the field's response): 37 s on 16 vCPUs (AMD EPYC).", "r²SCAN+rVV10 single point with band energies (14 atoms, 24 k-points, bands at 56 k-points): 15 s on 16 vCPUs (Intel Xeon).", "Together these used 52 vCPU-minutes."]}}